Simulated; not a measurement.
{"formula": "Sc3Pd4Cd", "space_group": "R-3m", "property": "plasma frequency and Fermi velocity", "method": {"name": "r²SCAN", "program": "The DFT code and BoltzTraP2 26.3.1", "known_error": "In our tests on 28 metals, its plasma frequencies missed the measured ones by 13% in the median and were mostly too high, most of all in the magnets Fe and FeSn, at 1.7 and 2.6 times the measured."}, "notes": ["BoltzTraP2 interpolated the bands from 396 irreducible k-points. The sums over the Fermi surface are at 300 K, without spin–orbit coupling. The plasma frequency is Drude's, unscreened. All electrons are taken to have one mean free path λ, which isn't calculated. Correlations that make electrons heavier are left out."], "structure": {"cell": {"a": 4.635, "c": 22.627}, "sites": [["Sc", "3a", 0, 0, 0], ["Sc", "6c", 0, 0, 0.2454], ["Pd", "6c", 0, 0, 0.1196], ["Pd", "6c", 0, 0, 0.3711], ["Cd", "3b", 0, 0, 0.5]], "relaxed_in": "r²SCAN", "starting_structure": "a calculated one from the Alexandria database"}, "values": {"plasma_frequency_eV": 5.16, "rms_fermi_velocity_1e5_m_per_s": 5.45, "resistivity_times_mean_free_path_1e-16_ohm_m2": 10.7, "lowest_plasma_frequency_eV": 5.13, "highest_plasma_frequency_eV": 5.23, "resistivity_times_mean_free_path_along_best_axis_1e-16_ohm_m2": 10.6, "resistivity_times_mean_free_path_along_worst_axis_1e-16_ohm_m2": 10.8}, "ground_state": {"method": "r²SCAN", "program": "dft", "energy_above_hull_meV_per_atom": 0, "magnetic_order": "none"}, "notes_on_the_results": {"notes": ["The plasma frequency is 5.13 eV in the ab plane and 5.23 along c, with a root mean square of 5.16. On their own k-mesh, these sums have 0.60 states per eV and atom at the Fermi level.", "The resistivity times λ is 10.8 × 10⁻¹⁶ Ω m² in the ab plane and 10.6 along c, with a harmonic mean of 10.7."]}, "run_times": {"this_property": ["r²SCAN single point with band energies, 2 runs (8 atoms, 392 k-points): 15 s (bands at 58 k-points) and 24 s (bands at 144 k-points) on 4 vCPUs (Intel Xeon).", "r²SCAN single point with band energies, 3 runs (8 atoms, 392 k-points): from 10 s (bands at 396 k-points) to 15 s (bands at 320 k-points) on 16 vCPUs (Intel Xeon), summing to 39 s.", "BoltzTraP2, band interpolation and Boltzmann transport, 3 runs (8 atoms, 4 bands): from 6 s (58 irreducible k-points) to 7 s (396 irreducible k-points) on 4 vCPUs (AMD EPYC), summing to 20 s.", "Together these used 14 vCPU-minutes."]}}